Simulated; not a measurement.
{"formula": "Zr3Zn3N", "space_group": "Fd-3m", "property": "core-level binding energy in X-ray photoemission", "of": {"line": "N 1s"}, "method": {"name": "HSE06 without the valence electrons' spin–orbit coupling, with a core electron lifted to the Fermi level on one atom in a supercell of 28 atoms, and the valence electrons relaxed (ΔSCF)", "program": "dft", "known_error": "In our tests without moments, this calculation in HSE06 missed 25 measured lines of B to Ti by 0.45 eV on average, mostly on the low side."}, "notes": ["The energies are the calculation's own, with no measured line to set their scale. In the supercell, the DFT code's search for a lower state of the electrons was off. Satellites, vibrations and surfaces are left out."], "values": {"binding_energy_from_the_fermi_level_eV": 396.61, "counted_from": "the Fermi level"}, "structure": {"origin_choice": 2, "cell": {"a": 12.082}, "sites": [["Zr", "48f", 0.4376, 0.125, 0.125], ["Zn", "16c", 0, 0, 0], ["Zn", "32e", 0.2051, 0.2051, 0.2051], ["N", "16d", 0.5, 0.5, 0.5]], "relaxed_in": "r²SCAN", "starting_structure": "a calculated one from the Materials Project"}, "ground_state": {"method": "r²SCAN", "program": "dft", "energy_above_hull_meV_per_atom": 0, "magnetic_order": "none"}, "notes_on_the_results": {"notes": ["The same calculation in plain r²SCAN gives 396.97 eV. Part of that difference is the core's own, and alike in all of the element's crystals."]}, "run_times": {"this_property": ["HSE06 single point (28 atoms, 4×4×4 k-mesh): 2.3 min on 16 vCPUs (AMD EPYC).", "HSE06 ΔSCF core-level binding energy from a ground state and a spin-polarised core-hole run (28 atoms, 4×4×4 k-mesh): 21 min on 16 vCPUs (AMD EPYC).", "r²SCAN single point (28 atoms, 4×4×4 k-mesh): 12 s on 4 vCPUs (AMD EPYC).", "r²SCAN ΔSCF core-level binding energy from a ground state and a spin-polarised core-hole run (28 atoms, 4×4×4 k-mesh): 38 s on 16 vCPUs (Intel Xeon).", "Together these used 6.4 vCPU-hours."]}}